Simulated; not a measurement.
{"formula": "In3IBr2", "space_group": "I4/mmm", "property": "spin–orbit splittings at the band edges", "method": {"name": "r²SCAN with spin–orbit coupling", "program": "dft", "known_error": "In our tests on 11 semiconductors with no atom heavier than tellurium, r²SCAN's split-off energies were typically 5% under the measured ones (in Carrier and Wei, arXiv:cond-mat/0403409), while its gaps are usually too narrow, and its spin splittings have had only one test against measurement (Sakano et al., arXiv:1205.3005)."}, "notes": ["The bands, and so the gap, were made self-consistent with spin–orbit coupling, with no atom moved.", "The crystal has an inversion, which with time reversal keeps every level twofold, so no band's spins are split.", "Coordinates of k are in the reciprocal axes of the conventional cell."], "caution": "The crystal's structure or ground state is in some doubt; see the notes after the results.", "values": {"r²SCAN_gap_without_the_coupling_eV": 0.96, "r²SCAN_gap_with_the_coupling_eV": 0.92, "valence_top_at": "zone-boundary point k = (0.5, 0, 0.5)", "conduction_bottom_at": "zone-boundary point k = (0.5, 0, 0.5)", "valence_spin_splitting_meV": 0, "valence_spin_splitting_coefficient_α_eV_Å": 0, "conduction_spin_splitting_meV": 0, "conduction_spin_splitting_coefficient_α_eV_Å": 0}, "structure": {"cell": {"a": 4.722, "c": 19.942}, "sites": [["In", "2a", 0, 0, 0], ["In", "4e", 0, 0, 0.3282], ["I", "2b", 0, 0, 0.5], ["Br", "4e", 0, 0, 0.1639]], "relaxed_in": "r²SCAN+rVV10", "starting_structure": "a calculated one from the Alexandria database"}, "ground_state": {"method": "r²SCAN+rVV10", "program": "dft", "energy_above_hull_meV_per_atom": 82, "magnetic_order": "none"}, "notes_on_the_results": {"notes": ["Without the coupling, neither edge is a threefold level that lies clear of the other bands, so no split-off energy is given.", "The remaining notes are on the crystal's structure and ground state.", "At its size, the gap in r²SCAN+rVV10 is typically 20 to 40% too narrow, by our tests, and can be under half the real one."]}, "run_times": {"this_property": ["r²SCAN single point, 2 runs (6 atoms): 7 s (75 k-points) and 8 s (243 k-points) on 4 vCPUs (Intel Xeon).", "r²SCAN single point with band energies, 2 runs (6 atoms, 75 k-points): 8 s (bands at 18 k-points) and 12 s (bands at 50 k-points) on 4 vCPUs (Intel Xeon).", "r²SCAN+SOC single point with band energies (6 atoms, 75 k-points, with a search for the band edges over many further k-points): 13 s on 16 vCPUs (Intel Xeon).", "Together these used 5.8 vCPU-minutes."]}}